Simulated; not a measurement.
{"series": "recombinative desorption, as the crystal changes (reaction: F* + H* → HF(g); face: (001)-2×1; cover of the other sites: none; site: neighbouring atoms of two dimers in one row)", "what_changes": "the crystal", "about": "These values are gathered from the members' own records, and the series may have further members that aren't given here. A pair of members is compared in the methods that have both. The methods disagree on it if two put it in opposite orders, each by more than any stated margin, and it's otherwise too close to tell if one is within that margin. Signs are counted likewise. A percentage is null where the mean size is within the margin. Agreement between methods doesn't show that they're right.", "quantities": [{"quantity": "the barrier from the lowest earlier minimum on the surface to the saddle, in eV", "methods_and_checks": ["Plane-wave PAW DFT on slabs in the DFT code, with no zero-point terms. A learned potential proposed the structures, r²SCAN+rVV10 converged them, and any other method is a single point on those. This sort of step missed our check against measurements. Against 6 measured barriers to the desorption of H₂ from Si, Ge and diamond, and of HCl and HBr from Ge, with zero-point terms added and the lowest of our mechanisms for each, r²SCAN+rVV10 was off by 0.33 eV on average (15% of their mean size), and too high in 4. On the same structures the error was 0.34 eV (15%) in HSE06-D3(BJ), 0.43 eV (19%) in rev-vdW-DF2, 0.49 eV (21%) in RPBE. Of 8 differences over 0.3 eV between those cases, r²SCAN+rVV10 had the right sign in 8, and was off by 0.63 eV (39%) on average. Most of the references rest on desorption peaks with an assumed prefactor, and are uncertain by about 15%. The largest misses, on diamond, are each for one mechanism. RPBE has no dispersion term, so can put a state that dispersion binds, as it does a large adsorbed molecule, far too high. The methods' agreement is therefore also counted without it."], "members": [{"member": "Ge, at neighbouring atoms of two dimers in one row (Ge–F and Ge–H)", "r²SCAN+rVV10": 1.67, "HSE06-D3(BJ)": 1.73, "rev-vdW-DF2": 1.39, "RPBE": 1.47}, {"member": "Si, at neighbouring atoms of two dimers in one row (Si–F and Si–H)", "note": "Its own record lists a doubt. ", "r²SCAN+rVV10": 2.88, "HSE06-D3(BJ)": 2.77, "rev-vdW-DF2": 2.45, "RPBE": 2.52}], "agreement": {"margin": 0.03, "all methods but RPBE": {"on_each_member's_sign": {"agree": 2, "disagree": 0}, "on_each_pair's_order": {"agree": 1, "disagree": 0}}, "all methods": {"on_each_member's_sign": {"agree": 2, "disagree": 0}, "on_each_pair's_order": {"agree": 1, "disagree": 0}}, "HSE06-D3(BJ) against r²SCAN+rVV10": {"on_each_member's_sign": {"agree": 2, "disagree": 0}, "on_each_pair's_order": {"agree": 1, "disagree": 0}, "mean_difference": -0.025, "mean_absolute_difference_as_percent_of_the_mean_size": 3.7, "mean_absolute_difference_in_changes_between_members_as_percent_of_their_mean_size": 14.0}, "rev-vdW-DF2 against r²SCAN+rVV10": {"on_each_member's_sign": {"agree": 2, "disagree": 0}, "on_each_pair's_order": {"agree": 1, "disagree": 0}, "mean_difference": -0.355, "mean_absolute_difference_as_percent_of_the_mean_size": 15.6, "mean_absolute_difference_in_changes_between_members_as_percent_of_their_mean_size": 12.4}, "RPBE against r²SCAN+rVV10": {"on_each_member's_sign": {"agree": 2, "disagree": 0}, "on_each_pair's_order": {"agree": 1, "disagree": 0}, "mean_difference": -0.28, "mean_absolute_difference_as_percent_of_the_mean_size": 12.3, "mean_absolute_difference_in_changes_between_members_as_percent_of_their_mean_size": 13.2}}}, {"quantity": "the largest rise on the whole way from the reactants to the products, any desorption included, in eV", "methods_and_checks": ["Plane-wave PAW DFT on slabs in the DFT code, with no zero-point terms. A learned potential proposed the structures, r²SCAN+rVV10 converged them, and any other method is a single point on those. This sort of step missed our check against measurements. Against 6 measured barriers to the desorption of H₂ from Si, Ge and diamond, and of HCl and HBr from Ge, with zero-point terms added and the lowest of our mechanisms for each, r²SCAN+rVV10 was off by 0.33 eV on average (15% of their mean size), and too high in 4. On the same structures the error was 0.34 eV (15%) in HSE06-D3(BJ), 0.43 eV (19%) in rev-vdW-DF2, 0.49 eV (21%) in RPBE. Of 8 differences over 0.3 eV between those cases, r²SCAN+rVV10 had the right sign in 8, and was off by 0.63 eV (39%) on average. Most of the references rest on desorption peaks with an assumed prefactor, and are uncertain by about 15%. The largest misses, on diamond, are each for one mechanism. RPBE has no dispersion term, so can put a state that dispersion binds, as it does a large adsorbed molecule, far too high. The methods' agreement is therefore also counted without it."], "members": [{"member": "Ge, at neighbouring atoms of two dimers in one row (Ge–F and Ge–H)", "r²SCAN+rVV10": 1.67, "HSE06-D3(BJ)": 1.73, "rev-vdW-DF2": 1.39, "RPBE": 1.47}, {"member": "Si, at neighbouring atoms of two dimers in one row (Si–F and Si–H)", "note": "Its own record lists a doubt.", "r²SCAN+rVV10": 3.01, "HSE06-D3(BJ)": 2.77, "rev-vdW-DF2": 2.52, "RPBE": 2.52}], "agreement": {"margin": 0.03, "all methods but RPBE": {"on_each_member's_sign": {"agree": 2, "disagree": 0}, "on_each_pair's_order": {"agree": 1, "disagree": 0}}, "all methods": {"on_each_member's_sign": {"agree": 2, "disagree": 0}, "on_each_pair's_order": {"agree": 1, "disagree": 0}}, "HSE06-D3(BJ) against r²SCAN+rVV10": {"on_each_member's_sign": {"agree": 2, "disagree": 0}, "on_each_pair's_order": {"agree": 1, "disagree": 0}, "mean_difference": -0.09, "mean_absolute_difference_as_percent_of_the_mean_size": 6.4, "mean_absolute_difference_in_changes_between_members_as_percent_of_their_mean_size": 22.4}, "rev-vdW-DF2 against r²SCAN+rVV10": {"on_each_member's_sign": {"agree": 2, "disagree": 0}, "on_each_pair's_order": {"agree": 1, "disagree": 0}, "mean_difference": -0.385, "mean_absolute_difference_as_percent_of_the_mean_size": 16.5, "mean_absolute_difference_in_changes_between_members_as_percent_of_their_mean_size": 15.7}, "RPBE against r²SCAN+rVV10": {"on_each_member's_sign": {"agree": 2, "disagree": 0}, "on_each_pair's_order": {"agree": 1, "disagree": 0}, "mean_difference": -0.345, "mean_absolute_difference_as_percent_of_the_mean_size": 14.7, "mean_absolute_difference_in_changes_between_members_as_percent_of_their_mean_size": 21.6}}}, {"quantity": "the reaction energy, in eV", "methods_and_checks": ["Plane-wave PAW DFT on slabs in the DFT code, with no zero-point terms. A learned potential proposed the structures, r²SCAN+rVV10 converged them, and any other method is a single point on those. This sort of step missed our check against measurements. Against 6 measured barriers to the desorption of H₂ from Si, Ge and diamond, and of HCl and HBr from Ge, with zero-point terms added and the lowest of our mechanisms for each, r²SCAN+rVV10 was off by 0.33 eV on average (15% of their mean size), and too high in 4. On the same structures the error was 0.34 eV (15%) in HSE06-D3(BJ), 0.43 eV (19%) in rev-vdW-DF2, 0.49 eV (21%) in RPBE. Of 8 differences over 0.3 eV between those cases, r²SCAN+rVV10 had the right sign in 8, and was off by 0.63 eV (39%) on average. Most of the references rest on desorption peaks with an assumed prefactor, and are uncertain by about 15%. The largest misses, on diamond, are each for one mechanism. RPBE has no dispersion term, so can put a state that dispersion binds, as it does a large adsorbed molecule, far too high. The methods' agreement is therefore also counted without it."], "members": [{"member": "Ge, at neighbouring atoms of two dimers in one row (Ge–F and Ge–H)", "r²SCAN+rVV10": 1.4, "HSE06-D3(BJ)": 1.17, "rev-vdW-DF2": 1.05, "RPBE": 0.82}, {"member": "Si, at neighbouring atoms of two dimers in one row (Si–F and Si–H)", "note": "Its own record lists a doubt.", "r²SCAN+rVV10": 3.01, "HSE06-D3(BJ)": 2.73, "rev-vdW-DF2": 2.52, "RPBE": 2.25}], "agreement": {"margin": 0.03, "all methods but RPBE": {"on_each_member's_sign": {"agree": 2, "disagree": 0}, "on_each_pair's_order": {"agree": 1, "disagree": 0}}, "all methods": {"on_each_member's_sign": {"agree": 2, "disagree": 0}, "on_each_pair's_order": {"agree": 1, "disagree": 0}}, "HSE06-D3(BJ) against r²SCAN+rVV10": {"on_each_member's_sign": {"agree": 2, "disagree": 0}, "on_each_pair's_order": {"agree": 1, "disagree": 0}, "mean_difference": -0.255, "mean_absolute_difference_as_percent_of_the_mean_size": 11.6, "mean_absolute_difference_in_changes_between_members_as_percent_of_their_mean_size": 3.1}, "rev-vdW-DF2 against r²SCAN+rVV10": {"on_each_member's_sign": {"agree": 2, "disagree": 0}, "on_each_pair's_order": {"agree": 1, "disagree": 0}, "mean_difference": -0.42, "mean_absolute_difference_as_percent_of_the_mean_size": 19.0, "mean_absolute_difference_in_changes_between_members_as_percent_of_their_mean_size": 8.7}, "RPBE against r²SCAN+rVV10": {"on_each_member's_sign": {"agree": 2, "disagree": 0}, "on_each_pair's_order": {"agree": 1, "disagree": 0}, "mean_difference": -0.67, "mean_absolute_difference_as_percent_of_the_mean_size": 30.4, "mean_absolute_difference_in_changes_between_members_as_percent_of_their_mean_size": 11.2}}}]}